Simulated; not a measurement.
{"formula": "ScMn3Ge2", "space_group": "P6_3/mmc", "property": "relaxed structure and formation energy", "method": {"name": "r²SCAN", "program": "dft", "known_error": "On magnetic metals in our tests, it missed measured formation enthalpies by 0.08 eV per atom and volumes by 2% on average. Its competing phases and elements may have used any of our builds. Put on one zero, their energies agreed within 0.13 meV per atom in nine of ten, but about one magnetic run in fifty ended in another state."}, "notes": ["The hull is built from a list of measured and predicted phases of these elements, in the same method. Most of those were relaxed by a learned potential and then loosely by DFT, which in a few left the potential's cell as it was.", "In our tests the cohesive energies of 22 transition metals missed by 0.4 eV per atom on average, and a compound carries its elements' errors in proportion.", "The states at the Fermi level are averaged over about 0.1 eV.", "A label such as Mn1 counts that element's sites, in the structure's order.", "The formation energy is relative to hcp Sc (ferromagnetic in r²SCAN, unlike the real metal; the moments lower that metal by about 40 meV per Sc atom), antiferromagnetic δ-Mn (lower in r²SCAN than its usual form) and diamond Ge.", "Our list of phases has no other structure of this formula, so none was compared.", "r²SCAN can give a metal moments that are too large, or that the real one lacks, and can choose the wrong order.", "r²SCAN's large moments on Mn made several metals' volumes over 5% too large in our tests."], "values": {"formation_energy_eV_per_atom": -0.368, "energy_above_hull_meV_per_atom": 66, "cohesive_energy_eV_per_atom": 3.95, "band_gap_eV": 0.0, "states_at_fermi_level_per_eV_per_atom": 0.58, "unenhanced_sommerfeld_coefficient_mJ_per_K2_per_mol_of_atoms": 1.37, "density_g_per_cm3": 6.0, "volume_Å3_per_atom": 16.38, "magnetic_order": "ferrimagnetic", "kind_of_order_is_decided_in_this_method": true, "net_moment_μB_per_formula_unit": 2.84, "dimensions_of_bonding": 3, "is_polar": false, "nearest_neighbours_Å": {"Mn–Ge": 2.49, "Mn–Mn": 2.64, "Sc–Ge": 2.89}, "neighbours": {"Sc": "6 Ge at 2.89 Å and 8 Mn (2 at 3.24 and 6 at 3.25 Å)", "Mn1": "6 Mn at 2.64 Å, 6 Ge at 2.92 Å and 2 Sc at 3.24 Å", "Mn2": "4 Ge (3 at 2.49 and 1 at 2.71 Å), 3 Mn at 2.64 Å and 3 Sc at 3.25 Å [3 more Mn at 3.22 Å]", "Ge": "7 Mn (3 at 2.49, 1 at 2.71 and 3 at 2.92 Å) and 3 Sc at 2.89 Å"}, "shortest_distances_of_other_pairs_Å": {"Ge–Ge": 3.18}, "lowest_mixture_of_other_formulas": [{"formula": "ScMnGe", "space_group": "Pnma", "share_of_atoms": 0.5, "formation_energy_eV_per_atom": -0.687, "structure_is_by_analogy": true}, {"formula": "Mn5Ge3", "space_group": "P6_3/mcm", "share_of_atoms": 0.267, "formation_energy_eV_per_atom": -0.193, "structure_is_from": "the Materials Project"}, {"formula": "Mn5Ge2", "space_group": "Ibam", "share_of_atoms": 0.233, "formation_energy_eV_per_atom": -0.169, "structure_is_from": "the Materials Project"}], "energy_above_that_mixture_meV_per_atom": 66}, "structure": {"cell": {"a": 4.186, "c": 12.952}, "sites": [["Sc", "2b", 0, 0, 0.25], ["Mn", "2a", 0, 0, 0], ["Mn", "4f", "1/3", "2/3", 0.0818], ["Ge", "4f", "1/3", "2/3", 0.6271]], "relaxed_in": "r²SCAN", "before_relaxation": {"source": "a guess, made by putting other elements into a known structure and scaling its cell", "space_group": "P6_3/mmc", "cell": {"a": 3.942, "c": 13.238}, "sites": [["Sc", "2b", 0, 0, 0.25], ["Mn", "2a", 0, 0, 0], ["Mn", "4f", "1/3", "2/3", 0.0753], ["Ge", "4f", "1/3", "2/3", 0.6006]]}}, "notes_on_the_results": {"notes": ["DFT reaches this structure both by itself and after a learned potential has taken the relaxation's first steps. No distortion of lower symmetry was looked for, except any that an order of spins or orbitals brings, so the crystal may be unstable against one."]}, "run_times": {"relaxation_and_ground_state": ["The learned potential PET-OMat, first guess at the structure, which DFT may not use (12 atoms): 10 s on 4 vCPUs (AMD EPYC).", "r²SCAN single point, 14 runs (12 atoms, spin-polarised): from 14 s (243 k-points, light settings) to 30 s (400 k-points, light settings) on 4 vCPUs (AMD EPYC), summing to 4.6 min.", "r²SCAN single point, 23 runs (spin-polarised): from 8 s (12 atoms, 300 k-points, light settings) to 32 s (24 atoms, 200 k-points, light settings) on 16 vCPUs (AMD EPYC), summing to 6.3 min.", "r²SCAN relaxation, 7 runs (spin-polarised): from 14 s (12 atoms, 243 k-points, 6 steps) to 51 s (24 atoms, 112 k-points, 7 steps) on 16 vCPUs (AMD EPYC), summing to 2.8 min.", "r²SCAN single point with band energies (12 atoms, 576 k-points, bands at 108 k-points, spin-polarised): 21 s on 16 vCPUs (AMD EPYC).", "Together these used 2.8 vCPU-hours."]}}